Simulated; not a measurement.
{"fragment": "AlCpI", "formula": "AlC5H5I", "abbreviations": {"Cp": "cyclopentadienyl, C5H5"}, "face": "NiAl(110)", "about": "Part of a network of reactions for the thermal atomic layer deposition of NiAl on itself. The slab was cut from the crystal at rev-vdW-DF2's lattice (a = 2.881 Å), and is 6.2 Å thick, with its lowest 50% of atoms held and Al and Ni outermost. In rev-vdW-DF2 it had the lowest surface energy of 8 endings of 5 low-index faces that aren't polar, each in its smallest cell, at chemical potentials midway between those of the film's equilibria with its two neighbouring solids. In rev-vdW-DF2's tests of this slab with Cl, CO and an adatom, a finer k-mesh than the energies' moved an energy of adsorption by up to 0.02 eV (1.2%), a wider cell (where the site was the same) by 0.01 eV (1.1%), and more held layers by 0.04 eV (2.9%), where the percentages are of those energies' mean size.", "method": "Plane-wave PAW DFT. rev-vdW-DF2 made the structures and vibrations, from starts that learned potentials proposed, and r²SCAN+rVV10, optB88-vdW and RPBE are single points on those structures. optB88-vdW is close kin to rev-vdW-DF2, so their agreement shows little, and RPBE has no dispersion, so it binds large fragments too weakly. A star marks what is adsorbed. Each fragment is alone in its cell on a clean face, where a film that grows is crowded and rough. Energies are electronic, with no zero-point energy unless they say so. The slab is Al32Ni32, with its lowest 32 atoms held, in a cell of 0.94 nm² by 25 Å, with a dipole correction. Its k-mesh is 2×2 shifted for structures and 3×3 for energies, which are extrapolated from a Gaussian smearing of 0.2 eV. Each energy had a search for lower electronic states. rev-vdW-DF2's also tested for a magnet, and the other methods have spin only where it found one. Free molecules and solids were relaxed in rev-vdW-DF2 too, in cells and meshes of their own, and each method has one cutoff for them and the slab. Atoms count as bonded within 1.22 times the sum of their covalent radii plus 0.1 Å, and hollows of different stacking aren't told apart. Wavenumbers are with the slab held still, so by the reduced mass the stretch of a bond to one of its atoms is too low, by up to about half where that atom is much the lighter.", "search": "The learned potential PET-MAD relaxed 112 starts, which were made by docking it at random sites. It then tried 96 changes to the lowest. Another learned potential relaxed 144 more starts. DFT relaxed 6 of the proposed structures. Its state came from none of those searches' starts, but from a second search or a saddle's descent.", "known_errors": ["Against 9 binding energies of H, O and small molecules on Ru, Rh and Ir, derived from measurements, the mean absolute error was 0.33 eV (29% of the mean size) in rev-vdW-DF2, 0.49 (43%) in r²SCAN+rVV10, 0.33 (29%) in optB88-vdW and 0.29 (25%) in RPBE. In rev-vdW-DF2, all of them were too strong. RPBE's error is mostly that of NH₃ and two alkanes, which it binds too weakly or not at all. In rev-vdW-DF2, 7 differences between them of over 0.2 eV (0.61 on average) were 25% off, and 100% had the right sign. So rev-vdW-DF2 missed our pass mark (0.2 eV and 25%, with differences under 50% off and 85% right in sign). Trends between faces are barely tested. No measured case had a halogen, a precursor or a large ligand, or was on Mo or a compound.", "In all 26 whole reactions that were checked against tabulated enthalpies (of metal halides, carbonyls and RuO₄), all four methods put the way from the gaseous precursor to the film too far uphill, by a mean 1.6 to 1.9 eV a molecule (47% to 57% of the mean size). Their spread doesn't show this error, and how it's shared among the steps is unknown.", "A random 75 early fragments were searched again, about three times as hard and from another seed. In rev-vdW-DF2 that found a state over 0.1 eV lower (3% of a mean formation energy) in 6 of them, by at most 0.8 eV. The larger ones among them had had about 50 to 65 starts on PET-MAD, where later ones have 112."], "first_starts_that_became_something_else_on_PET-MAD": {"Al(Cp)* + I*": 83}, "formation_energy_eV": {"reaction": "Al(solid) + 5 CH4(g) + HI(g) → AlCpI* + 8 H2(g)", "rev-vdW-DF2": 3.27, "r²SCAN+rVV10": 3.8, "optB88-vdW": 3.1, "RPBE": 5.01, "range": "1.91 eV, 50% of their mean size (0.70 eV without RPBE)", "signs": "agree"}, "in_rev-vdW-DF2": {"bonded": "Al to 2 Al and 2 Ni; I to 1 Al", "bonds_to_the_slab_Å": {"Al1–Ni(s)": [2.42, 2.46], "Al1–Al(s)": [2.83, 2.92], "I12–Al(s)": [2.91]}, "own_bonds_Å": {"C2–C4": 1.41, "Al1–C6": 2.15, "C4–C6": 1.42, "Al1–C8": 2.19, "C6–C8": 1.46, "C2–C10": 1.41, "C8–C10": 1.42, "Al1–I12": 2.82}, "bader_charge_e": 0.27, "bader_charges_e": {"Al1": 1.6, "C2": -0.08, "C4": -0.08, "C6": -0.38, "C8": -0.33, "C10": -0.07, "I12": -0.65}, "work_function_eV": {"clean": 4.89, "with_it": 4.51}, "d_band_centre_of_the_bonded_atoms_when_clean_eV": -1.53, "largest_move_of_a_slab_atom_Å": 0.11, "wavenumbers_cm-1": "18 20 32 67 74 91 108 121 163 173 209 436 570 603 740 762 785 820 826 849 890 976 1002 1049 1053 1108 1238 1324 1344 1420 1427 3110 3115 3124 3129 3138", "poses_and_their_eV_above_it_on_the_structures_mesh": [["Al to 2 Al and 2 Ni; I to 1 Al", 0.0], ["Al to 1 Ni; I to 1 Ni", 0.14]], "structure_Å": "Al1 0.00 0.00 1.91; C2 -2.64 1.12 3.05; H3 -3.58 1.49 2.66; C4 -1.47 1.89 3.26; H5 -1.37 2.95 3.06; C6 -0.44 1.03 3.74; H7 0.51 1.35 4.16; C8 -1.01 -0.31 3.83; H9 -0.53 -1.17 4.30; C10 -2.36 -0.22 3.40; H11 -3.04 -1.06 3.32; I12 2.38 -1.21 2.80; Al(s) -1.78 1.28 -0.01; Al(s) 1.69 -1.18 -0.03; Ni(s) -0.83 -1.05 -0.11; Ni(s) 0.73 1.18 -0.13"}, "doubts": ["Some of these results are doubtful; see the notes after them."], "notes_on_the_results": {"doubts": ["In DFT 4 of its 6 starts didn't stay whole, and the lowest of those became Al(Cp)* + I*, so this minimum may be a high and short-lived one, whose energy is no guide to how strongly the face binds it."]}, "run_times": ["a search for a fragment's poses with the learned potential PET-MAD (76 atoms): 558 s on 16 vCPUs (AMD EPYC).", "relaxations with a learned potential, and not DFT (76 atoms): 16 s on one shared H100.", "rev-vdW-DF2 relaxation of a slab, 7 runs (64 to 76 atoms): 23 to 445 s each on 16 vCPUs (AMD EPYC, Intel Xeon).", "rev-vdW-DF2 single point on a slab, with a search for lower electronic states, 3 runs (64 to 76 atoms): 12 to 207 s each on 16 vCPUs (AMD EPYC).", "r²SCAN+rVV10 single point on a slab, with a search for lower electronic states, 2 runs (64 to 76 atoms): 68 to 141 s each on 16 vCPUs (AMD EPYC).", "optB88-vdW single point on a slab, with a search for lower electronic states, 2 runs (64 to 76 atoms): 25 to 47 s each on 16 vCPUs (AMD EPYC).", "RPBE single point on a slab, with a search for lower electronic states, 2 runs (64 to 76 atoms): 17 to 35 s each on 16 vCPUs (AMD EPYC).", "rev-vdW-DF2 force constants of an adsorbate by finite differences in the DFT code, 2 runs (76 atoms): 493 to 568 s each on 16 vCPUs (AMD EPYC)."]}